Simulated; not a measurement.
{"formula": "MgFeP4O12", "space_group": "C2/c", "property": "electric field gradients and quadrupole couplings", "method": {"name": "r²SCAN+U (U = 2.5 eV on Fe)", "program": "dft", "known_error": "In our tests on 74 crystals, none a known magnet or with a U, 83 quadrupole couplings lay typically 10% from the measured ones, but small ones can be far off, and in four salts with nearly degenerate d orbitals Fe's Mössbauer splittings were mostly 1.6 to 3 times too large."}, "notes": ["The gradients are for atoms at rest. Vzz is the tensor's principal value of largest size. A coupling is the size of eQVzz/h, for the isotope's tabulated quadrupole moment Q (Stone, IAEA, INDC(NDS)-0833, 2021). A site's number counts its element's sites in the structure's order.", "The gradients are those of the magnetic state, whose order, uneven filling of the orbitals or slight distortion can give a site a gradient or an asymmetry that the structure's symmetry forbids. Where it makes a site's atoms differ, the largest is given. An NQR line leaves out the hyperfine field of that order, which would split it.", "The remaining notes are on the crystal's structure and ground state.", "In our tests on oxides, the gap in r²SCAN with a U missed measured ones by 0.5 eV on average, and was about as often too wide as too narrow.", "r²SCAN+U can choose the wrong magnetic order, or give one to a crystal that really has none."], "caution": "The crystal's structure or ground state is in some doubt; see the notes after the results.", "values": {"sites": {"Mg": {"Vzz_1e21_V_per_m2": 0.73, "asymmetry": 0.24, "Vzz_axis": "towards a neighbouring O", "isotope": "25Mg", "quadrupole_coupling_size_MHz": 3.53, "highest_NQR_line_MHz": 1.05}, "Fe": {"Vzz_1e21_V_per_m2": 16.5, "asymmetry": 0.18}, "P1": {"Vzz_1e21_V_per_m2": -7.54, "asymmetry": 0.59}, "P2": {"Vzz_1e21_V_per_m2": -6.77, "asymmetry": 0.73}, "O1": {"Vzz_1e21_V_per_m2": 8.95, "asymmetry": 0.13, "isotope": "17O", "quadrupole_coupling_size_MHz": 5.54, "highest_NQR_line_MHz": 1.66}, "O2": {"Vzz_1e21_V_per_m2": 8.67, "asymmetry": 0.43, "isotope": "17O", "quadrupole_coupling_size_MHz": 5.37, "highest_NQR_line_MHz": 1.56}, "O3": {"Vzz_1e21_V_per_m2": 14.4, "asymmetry": 0.19, "isotope": "17O", "quadrupole_coupling_size_MHz": 8.89, "highest_NQR_line_MHz": 2.65}, "O4": {"Vzz_1e21_V_per_m2": 13.6, "asymmetry": 0.35, "isotope": "17O", "quadrupole_coupling_size_MHz": 8.44, "highest_NQR_line_MHz": 2.47}, "O5": {"Vzz_1e21_V_per_m2": 8.93, "asymmetry": 0.41, "isotope": "17O", "quadrupole_coupling_size_MHz": 5.53, "highest_NQR_line_MHz": 1.61}, "O6": {"Vzz_1e21_V_per_m2": 9.71, "asymmetry": 0.1, "isotope": "17O", "quadrupole_coupling_size_MHz": 6.01, "highest_NQR_line_MHz": 1.8}}}, "structure": {"cell": {"a": 11.86, "b": 8.301, "c": 10.035, "beta": 119.12}, "sites": [["Mg", "4e", 0, 0.5497, 0.25], ["Fe", "4c", 0.25, 0.25, 0], ["P", "8f", 0.01, 0.2392, 0.4784], ["P", "8f", 0.1965, 0.009, 0.6957], ["O", "8f", 0.0316, 0.379, 0.4044], ["O", "8f", 0.0436, 0.2638, 0.9143], ["O", "8f", 0.0787, 0.1113, 0.1501], ["O", "8f", 0.1428, 0.1426, 0.5647], ["O", "8f", 0.198, 0.4241, 0.8185], ["O", "8f", 0.2284, 0.0788, 0.8452]], "relaxed_in": "r²SCAN+U (U = 2.5 eV on Fe)", "starting_structure": "a calculated one from the Materials Project"}, "ground_state": {"method": "r²SCAN+U", "program": "dft", "energy_above_hull_meV_per_atom": 0, "magnetic_order": "antiferromagnetic"}, "notes_on_the_results": {"notes": ["The remaining notes are on the crystal's structure and ground state.", "The electrons with a U may settle in several states, and this is the lowest that a search found in this cell."]}, "run_times": {"this_property": ["r²SCAN+U single point with electric field gradients (36 atoms, 100 k-points, spin-polarised): 74 s on 16 vCPUs (AMD EPYC)."]}}